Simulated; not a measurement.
{"material": "Ir(111) on BN(0001) (layered boron nitride structure)", "family": "metal films on covalent crystals", "design": {"metal": "Ir(111)", "substrate": "hBN(0001)"}, "interface": "Ir(111) on BN(0001) (layered boron nitride structure)", "metal_structure": "fcc", "model": "A clean film on a clean face, at 0 K. It is strained to a common cell with at least six of its atoms to a layer, and never to a smaller one or a multiple of that, even where the two lattices match, so it usually meets the face at many different sites. The work of adhesion is the work to part them, or twice the metal's surface energy if that is less. The contact angle follows from it by the Young–Dupré equation.", "method": "r²SCAN+rVV10 with PAW at 450 eV, in the DFT code. The learned potential PET-MAD searched for the face's reconstruction and the film's placing, and DFT relaxed the lowest that it found, with the ceramic's lower half held and the film's outer layers rigid. There is no dipole correction. Each material's crystal and surface energy, and an insulator's band edges, were calculated once beforehand, and aren't among this design's timed runs.", "check_against_measurements": {"summary": "This method failed its check. The work of adhesion was compared with published wetting, mostly read at second hand. Nearly all is of liquid drops, whose works were divided by 0.78, the median ratio of the liquids' measured tensions to the calculated surface energies. On 27 pairs, changes were 0.65 J/m² off, where 0.45 was allowed and predicting none gives 0.61, and the values were 0.7 J/m² too high on average, perhaps because the measured faces were oxidised. Changes of metal on one crystal were 0.44 off, against 0.70, and changes of crystal 0.92, against 0.36. The angle was not scored, and the height and the barrier are unchecked. Only six of the listed crystals were compared, and no film of Sb, Bi or a compound.", "properties": {}}, "caution": "Some of these results are doubtful; see the notes after them.", "work_of_adhesion_J_per_m2": 0.53, "work_to_part_J_per_m2": 0.53, "work_to_part_before_sides_relax_J_per_m2": 0.57, "work_to_part_by_PET_MAD_J_per_m2": 0.13, "given_back_as_sides_relax_J_per_m2": {"film": 0.0, "ceramic": 0.04}, "contact_angle_degrees": 145, "metal_surface_energy_J_per_m2": 2.91, "ceramic_surface_energy_mean_of_both_faces_J_per_m2": 0.2, "first_layer_above_highest_ceramic_atom_angstrom": 3.28, "first_layer_to_nearest_ceramic_atom": {"Ir–B": {"least_angstrom": 3.37, "mean_angstrom": 3.46, "film_atoms": 7, "film_atoms_near_the_least": 7, "near_means_within_angstrom": 0.35}, "Ir–N": {"least_angstrom": 3.29, "mean_angstrom": 3.45, "film_atoms": 7, "film_atoms_near_the_least": 7, "near_means_within_angstrom": 0.35}}, "in_the_top_angstrom_of_a_cell_of_the_bare_face": "1 N and 1 B", "area_angstrom2": 48.7, "film_principal_strains": [0.0458, 0.0457], "angle_as_laid_between_film_shortest_in_plane_bond_and_face_shortest_repeat_degrees": 19.1, "k_mesh": [4, 4, 1], "electron_barrier_with_HSE06_edges_eV": 3.81, "ceramic_HSE06_gap_on_its_mesh_eV": 5.73, "barrier_range_over_the_middle_atoms_eV": 0.13, "barrier_definition": "The bulk's HSE06 conduction edge, lined up on the electrostatic potential at the slab's middle atoms, less the slab's r²SCAN+rVV10 Fermi level. The range is the span of those atoms' line-ups. That span is between single sites of a thin, relaxed slab, and isn't the mean's error. In 173 test designs the innermost atoms alone moved the mean by at most about 0.25 eV.", "bulk_HSE06_and_r2SCAN_edges_seconds_on_16_CPUs": 17, "structure_relaxed_by_PET_MAD": {"cell_angstrom": [[7.502, 0.0, 0.0], [-3.751, 6.497, 0.0], [0.0, 0.0, 31.608]], "elements": ["B", "B", "B", "B", "B", "B", "B", "B", "B", "N", "N", "N", "N", "N", "N", "N", "N", "N", "B", "B", "B", "B", "B", "B", "B", "B", "B", "N", "N", "N", "N", "N", "N", "N", "N", "N", "B", "B", "B", "B", "B", "B", "B", "B", "B", "N", "N", "N", "N", "N", "N", "N", "N", "N", "B", "B", "B", "B", "B", "B", "B", "B", "B", "N", "N", "N", "N", "N", "N", "N", "N", "N", "Ir", "Ir", "Ir", "Ir", "Ir", "Ir", "Ir", "Ir", "Ir", "Ir", "Ir", "Ir", "Ir", "Ir", "Ir", "Ir", "Ir", "Ir", "Ir", "Ir", "Ir", "Ir", "Ir", "Ir", "Ir", "Ir", "Ir", "Ir"], "positions_angstrom": [[1.26, 0.726, 5.502], [0.01, 2.892, 5.502], [-1.24, 5.057, 5.502], [3.761, 0.726, 5.502], [2.511, 2.892, 5.502], [1.26, 5.057, 5.502], [6.261, 0.726, 5.502], [5.011, 2.892, 5.502], [3.761, 5.057, 5.502], [0.01, 1.448, 5.5], [-1.24, 3.614, 5.5], [-2.49, 5.779, 5.5], [2.511, 1.448, 5.5], [1.26, 3.614, 5.5], [0.01, 5.779, 5.5], [5.011, 1.448, 5.5], [3.761, 3.614, 5.5], [2.511, 5.779, 5.5], [0.0, 1.444, 8.813], [-1.25, 3.609, 8.813], [-2.5, 5.775, 8.813], [2.5, 1.444, 8.813], [1.25, 3.609, 8.813], [-0.0, 5.775, 8.813], [5.001, 1.444, 8.813], [3.751, 3.609, 8.813], [2.5, 5.775, 8.813], [1.25, 0.722, 8.813], [0.0, 2.887, 8.813], [-1.25, 5.053, 8.813], [3.751, 0.722, 8.813], [2.5, 2.887, 8.813], [1.25, 5.053, 8.813], [6.251, 0.722, 8.813], [5.001, 2.887, 8.813], [3.751, 5.053, 8.813], [1.195, 0.72, 12.293], [-0.056, 2.886, 12.292], [-1.306, 5.051, 12.292], [3.695, 0.72, 12.293], [2.445, 2.886, 12.293], [1.194, 5.051, 12.292], [6.196, 0.72, 12.294], [4.946, 2.886, 12.294], [3.695, 5.051, 12.294], [-0.056, 1.442, 12.292], [-1.306, 3.608, 12.29], [-2.556, 5.773, 12.293], [2.444, 1.442, 12.291], [1.194, 3.608, 12.29], [-0.056, 5.773, 12.289], [4.945, 1.442, 12.292], [3.695, 3.608, 12.294], [2.444, 5.773, 12.294], [-0.087, 1.464, 15.945], [-1.336, 3.629, 15.936], [-2.586, 5.795, 15.945], [2.415, 1.463, 15.931], [1.164, 3.628, 15.935], [-0.086, 5.794, 15.936], [4.914, 1.463, 15.933], [3.665, 3.628, 15.933], [2.414, 5.793, 15.946], [1.164, 0.742, 15.937], [-0.087, 2.907, 15.926], [-1.336, 5.074, 15.927], [3.665, 0.742, 15.92], [2.415, 2.907, 15.917], [1.164, 5.072, 15.929], [6.165, 0.741, 15.939], [4.915, 2.907, 15.919], [3.665, 5.072, 15.94], [6.701, 5.999, 19.644], [4.022, 5.078, 19.644], [8.854, 4.154, 19.644], [4.562, 7.852, 19.644], [9.391, 6.934, 19.644], [2.42, 9.712, 19.644], [7.238, 8.788, 19.648], [8.314, 5.698, 21.767], [5.632, 4.765, 21.768], [10.456, 3.839, 21.77], [6.17, 7.549, 21.769], [3.492, 6.624, 21.772], [4.029, 9.408, 21.765], [8.847, 8.48, 21.768], [9.92, 5.387, 23.895], [7.241, 4.458, 23.895], [4.562, 3.53, 23.895], [7.777, 7.243, 23.895], [5.098, 6.315, 23.895], [5.634, 9.099, 23.895], [2.954, 8.171, 23.895], [6.705, 6.005, 26.108], [4.026, 5.077, 26.108], [8.848, 4.149, 26.108], [4.562, 7.862, 26.108], [9.384, 6.933, 26.108], [2.418, 9.718, 26.108], [7.241, 8.79, 26.108]]}, "structure_relaxed_by_DFT": {"cell_angstrom": [[7.502, 0.0, 0.0], [-3.751, 6.497, 0.0], [0.0, 0.0, 31.608]], "elements": ["B", "B", "B", "B", "B", "B", "B", "B", "B", "N", "N", "N", "N", "N", "N", "N", "N", "N", "B", "B", "B", "B", "B", "B", "B", "B", "B", "N", "N", "N", "N", "N", "N", "N", "N", "N", "B", "B", "B", "B", "B", "B", "B", "B", "B", "N", "N", "N", "N", "N", "N", "N", "N", "N", "B", "B", "B", "B", "B", "B", "B", "B", "B", "N", "N", "N", "N", "N", "N", "N", "N", "N", "Ir", "Ir", "Ir", "Ir", "Ir", "Ir", "Ir", "Ir", "Ir", "Ir", "Ir", "Ir", "Ir", "Ir", "Ir", "Ir", "Ir", "Ir", "Ir", "Ir", "Ir", "Ir", "Ir", "Ir", "Ir", "Ir", "Ir", "Ir"], "positions_angstrom": [[1.26, 0.726, 5.502], [0.01, 2.892, 5.502], [-1.24, 5.057, 5.502], [3.761, 0.726, 5.502], [2.511, 2.892, 5.502], [1.26, 5.057, 5.502], [6.261, 0.726, 5.502], [5.011, 2.892, 5.502], [3.761, 5.057, 5.502], [0.01, 1.448, 5.5], [-1.24, 3.614, 5.5], [-2.49, 5.779, 5.5], [2.511, 1.448, 5.5], [1.26, 3.614, 5.5], [0.01, 5.779, 5.5], [5.011, 1.448, 5.5], [3.761, 3.614, 5.5], [2.511, 5.779, 5.5], [0.0, 1.444, 8.813], [-1.25, 3.609, 8.813], [-2.5, 5.775, 8.813], [2.5, 1.444, 8.813], [1.25, 3.609, 8.813], [0.0, 5.775, 8.813], [5.001, 1.444, 8.813], [3.751, 3.609, 8.813], [2.5, 5.775, 8.813], [1.25, 0.722, 8.813], [0.0, 2.887, 8.813], [-1.25, 5.053, 8.813], [3.751, 0.722, 8.813], [2.5, 2.887, 8.813], [1.25, 5.053, 8.813], [6.251, 0.722, 8.813], [5.001, 2.887, 8.813], [3.751, 5.053, 8.813], [1.206, 0.729, 12.348], [-0.045, 2.894, 12.348], [-1.295, 5.06, 12.348], [3.706, 0.729, 12.349], [2.456, 2.894, 12.348], [1.206, 5.06, 12.348], [6.207, 0.729, 12.349], [4.956, 2.894, 12.348], [3.706, 5.06, 12.349], [-0.045, 1.45, 12.35], [-1.295, 3.616, 12.348], [-2.545, 5.782, 12.351], [2.456, 1.45, 12.349], [1.206, 3.616, 12.349], [-0.045, 5.782, 12.349], [4.956, 1.45, 12.35], [3.706, 3.616, 12.35], [2.456, 5.782, 12.352], [-0.073, 1.456, 15.72], [-1.321, 3.62, 15.695], [-2.569, 5.787, 15.732], [2.43, 1.455, 15.694], [1.179, 3.618, 15.698], [-0.071, 5.786, 15.696], [4.927, 1.454, 15.699], [3.681, 3.617, 15.712], [2.428, 5.784, 15.74], [1.178, 0.735, 15.719], [-0.072, 2.898, 15.682], [-1.321, 5.065, 15.692], [3.679, 0.732, 15.675], [2.431, 2.898, 15.683], [1.18, 5.061, 15.703], [6.177, 0.731, 15.73], [4.93, 2.898, 15.683], [3.682, 5.063, 15.752], [6.706, 6.001, 19.038], [4.021, 5.075, 19.026], [8.844, 4.158, 19.036], [4.571, 7.86, 19.033], [9.393, 6.943, 19.032], [2.424, 9.717, 19.038], [7.241, 8.792, 19.04], [8.317, 5.703, 21.153], [5.629, 4.768, 21.152], [10.456, 3.842, 21.154], [6.173, 7.55, 21.155], [3.494, 6.623, 21.154], [4.031, 9.406, 21.15], [8.849, 8.48, 21.154], [9.919, 5.386, 23.268], [7.24, 4.458, 23.268], [4.561, 3.53, 23.268], [7.776, 7.242, 23.268], [5.096, 6.314, 23.268], [5.632, 9.098, 23.268], [2.953, 8.17, 23.268], [6.704, 6.005, 25.482], [4.025, 5.076, 25.482], [8.847, 4.148, 25.482], [4.561, 7.861, 25.482], [9.383, 6.933, 25.482], [2.417, 9.717, 25.482], [7.24, 8.789, 25.482]]}, "notes_on_the_results": {"known_limit": "The work to part is the strained film's, while the metal's surface energy is the unstrained one. The contact angle, the cap on the work of adhesion and any interface energy therefore mix the two, and may be biased where the strain changes the film's area by over 5%, as it does in this cell. The size of that bias wasn't calculated. ", "warnings": ["The ceramic's top, from which the height is taken, is at its highest N, and 0.36 Å above the bare face's. Of the atoms in its outer 1 Å, 9 of 9 N have risen by 0.29 to 0.36 Å and 9 of 9 B have risen by 0.31 to 0.35 Å.", "The ceramic itself would cleave for less than the work of adhesion, at 0.40 J/m²."]}, "run_times": ["search of a film's placings with PET-MAD (100 atoms): 62 s on 16 vCPUs (AMD EPYC).", "r²SCAN+rVV10 relaxation of a slab, 5 runs (28 to 100 atoms): 33 to 282 s each on 16 vCPUs (AMD EPYC, Intel Xeon).", "r²SCAN+rVV10 levels of a slab (100 atoms): 43 s on 16 vCPUs (AMD EPYC)."]}